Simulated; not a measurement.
{"formula": "SrFeN3", "space_group": "Cmcm", "property": "phonon spectrum", "method": {"name": "harmonic phonons by finite displacements in r²SCAN", "program": "Our DFT code for the forces and phonopy 4.13 for the interpolation, with our own scripts for the force constants and sums", "known_error": "In our tests of r²SCAN, 11 of 136 crystals with a measured structure had an imaginary mode, and in 7 crystals whose lowest mode was at 20i to 73i cm⁻¹, VASP's lay within 9 cm⁻¹ of it."}, "notes": ["The force constants are from frozen waves at 6 distinct wavevectors, on a superlattice that is at least 8 Å across.", "The zone's boundary is listed only where a wave doubles the cell.", "The dispersion's lines are in the reciprocal axes of the conventional cell, and run from Γ up to the wave that doubles the primitive cell. A point with * is interpolated, which is least sure for the lowest branches, and can make a real mode imaginary. On a superlattice under 10 Å across, a low mode with * can be off by half or more, as one was in our test of HfVGe. Without the LO–TO splitting, its longitudinal modes may be too low at ζ = 0, and any interpolated point is less sure.", "A negative frequency is an imaginary one.", "Wavevectors q are in the reciprocal axes of the conventional cell. After ≡ comes the shortest equivalent one.", "The remaining notes are on the crystal's structure and ground state.", "r²SCAN can choose the wrong magnetic order, or give one to a crystal that really has none."], "caution": "Some of these results are doubtful; see the notes after them.", "values": {"has_imaginary_modes": true, "most_imaginary_frequency_cm-1": -114, "most_imaginary_at": "q = (1, 0, 0) ≡ (0, 1, 0)", "highest_frequency_cm-1": 1584, "optical_frequencies_at_gamma_cm-1": [-111, -64, 30, 43, 87, 95, 123, 124, 125, 170, 220, 243, 245, 279, 290, 300, 310, 351, 411, 424, 450, 477, 483, 781, 855, 1529, 1584], "frequencies_at_zone_boundary_cm-1": {"q = (1, 0, 0) ≡ (0, 1, 0)": [-114, 10, 27, 73, 82, 85, 85, 104, 104, 125, 126, 141, 144, 167, 233, 237, 260, 264, 309, 337, 354, 403, 439, 461, 480, 482, 782, 862, 1560, 1575], "q = (1, 0, 1/2) ≡ (0, 1, 1/2)": [-92, -92, 81, 81, 84, 84, 101, 101, 102, 102, 140, 140, 229, 229, 249, 249, 272, 272, 325, 325, 338, 338, 447, 447, 477, 477, 842, 842, 1559, 1559], "q = (0, 0, 1/2)": [-41, -41, 44, 44, 76, 76, 95, 95, 123, 123, 147, 147, 220, 220, 245, 245, 249, 249, 336, 336, 359, 359, 438, 438, 476, 476, 845, 845, 1557, 1557], "q = (1/2, 1/2, 0)": [34, 66, 68, 92, 108, 114, 114, 120, 130, 144, 158, 184, 230, 244, 254, 267, 290, 305, 326, 357, 397, 399, 405, 407, 519, 526, 790, 816, 1519, 1527], "q = (1/2, 1/2, 1/2)": [77, 77, 89, 89, 112, 112, 124, 124, 135, 135, 214, 214, 242, 242, 258, 258, 304, 304, 341, 341, 397, 397, 398, 398, 515, 515, 803, 803, 1521, 1521]}, "dispersion_cm-1": {"(ζ, 0, 0)": {"ζ = 0": [-111, -64, 0, 0, 0, 30, 43, 87, 95, 123, 124, 125, 170, 220, 243, 245, 279, 290, 300, 310, 351, 411, 424, 450, 477, 483, 781, 855, 1529, 1584], "ζ = 1/2*": [53, 66, 78, 84, 100, 112, 114, 114, 129, 146, 155, 200, 229, 235, 254, 269, 290, 305, 327, 356, 395, 400, 403, 410, 519, 526, 790, 816, 1519, 1527], "ζ = 1": [-114, 10, 27, 73, 82, 85, 85, 104, 104, 125, 126, 141, 144, 167, 233, 237, 260, 264, 309, 337, 354, 403, 439, 461, 480, 482, 782, 862, 1560, 1575]}, "(0, ζ, 0)": {"ζ = 0": [-111, -64, 0, 0, 0, 30, 43, 87, 95, 123, 124, 125, 170, 220, 243, 245, 279, 290, 300, 310, 351, 411, 424, 450, 477, 483, 781, 855, 1529, 1584], "ζ = 1/2*": [-112, -44, 15, 34, 65, 67, 77, 87, 102, 116, 118, 124, 173, 197, 240, 255, 255, 270, 309, 326, 353, 408, 429, 457, 478, 483, 782, 858, 1542, 1582], "ζ = 1": [-114, 10, 27, 73, 82, 85, 85, 104, 104, 125, 126, 141, 144, 167, 233, 237, 260, 264, 309, 337, 354, 403, 439, 461, 480, 482, 782, 862, 1560, 1575]}, "(0, 0, ζ)": {"ζ = 0": [-111, -64, 0, 0, 0, 30, 43, 87, 95, 123, 124, 125, 170, 220, 243, 245, 279, 290, 300, 310, 351, 411, 424, 450, 477, 483, 781, 855, 1529, 1584], "ζ = 1/4*": [-93, -16, 21, 39, 44, 66, 82, 91, 123, 125, 125, 163, 167, 215, 233, 240, 277, 293, 300, 315, 348, 401, 428, 447, 476, 480, 806, 858, 1537, 1576], "ζ = 1/2": [-41, -41, 44, 44, 76, 76, 95, 95, 123, 123, 147, 147, 220, 220, 245, 245, 249, 249, 336, 336, 359, 359, 438, 438, 476, 476, 845, 845, 1557, 1557]}}, "density_of_states": {"bin_width_cm-1": 100, "percent_of_modes": [18, 20, 21, 13, 12, 2, 0, 2, 5, 0, 0, 0, 0, 0, 0, 7], "percent_imaginary": 1.8}, "mean_frequency_cm-1": null, "zero_point_energy_meV_per_atom": null, "vibrational_entropy_J_per_K_mol_atoms": null, "isochoric_heat_capacity_J_per_K_mol_atoms": null}, "structure": {"cell": {"a": 4.071, "b": 11.979, "c": 5.662}, "sites": [["Sr", "4c", 0, 0.3828, 0.25], ["Fe", "4c", 0, 0.0933, 0.25], ["N", "4a", 0, 0, 0], ["N", "8g", 0.1509, 0.6917, 0.25]], "relaxed_in": "r²SCAN", "starting_structure": "a calculated one from the Alexandria database"}, "ground_state": {"method": "r²SCAN", "program": "our DFT code", "energy_above_hull_meV_per_atom": 0, "magnetic_order": "antiferromagnetic"}, "notes_on_the_results": {"notes": ["With so small a gap the electrons are smeared by 0.15 eV, as a metal's are, which can put some of them across it.", "The band gap in r²SCAN is too small for Born charges, so the LO–TO splitting is left out near Γ, and the top of each band of modes may be too low. So may the highest frequency, and any gap between the bands may be too wide or not be real.", "There are imaginary modes at 4 of the 6 wavevectors that were calculated. The lowest calculated mode is 114i cm⁻¹ at the zone-boundary point q = (1, 0, 0) ≡ (0, 1, 0). It has 96% of its kinetic energy on N. N moves furthest. So the crystal would distort at 0 K, unless zero-point motion prevents it. Heat can make such a structure stable, which harmonic phonons can't show.", "The sums over the modes don't count as values, since they need every mode to be real. With every imaginary mode, which is 1.8% of all, taken as a real one of the same size, the sums over the zone give a mean frequency of 358 cm⁻¹, a zero-point energy of 66.6 meV per atom, and at 298 K an entropy of 25.5 and a heat capacity of 19.6 J/(K·mol of atoms). The lowest gap in the spectrum runs from 526 to 781 cm⁻¹.", "The forces are those of its calculated antiferromagnetic order at 0 K.", "The remaining notes are on the crystal's structure and ground state.", "Calculated moments can open a gap as narrow as this crystal's in one that is really a metal, as r²SCAN's do in TaSe₂, though a real gap may also be wider."]}, "run_times": {"this_property": ["Our DFT code, r²SCAN single point, 48 runs (spin-polarised): from 30 s (10 atoms, 512 k-points) to 81 s (20 atoms, 256 k-points) on 16 vCPUs, summing to 45 min.", "phonopy, phonon spectrum and thermal properties from given force constants (10 atoms): 2 s on 4 vCPUs (AMD EPYC).", "phonopy, phonon density of states from given force constants (10 atoms): 1 s on 4 vCPUs (AMD EPYC).", "phonopy, phonon dispersion from given force constants (10 atoms): 2 s on 4 vCPUs (AMD EPYC).", "Together these used 12 vCPU-hours."]}}